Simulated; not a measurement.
{"formula": "Ti2TaPd", "space_group": "P4/mmm", "property": "orbital make-up of the electronic states", "method": {"name": "r²SCAN, with Löwdin's projections of the states", "program": "our DFT code", "known_error": "In our tests on 61 crystals, our DFT code and VASP agreed within 0.05 eV on a centre and 1 point on a share nine times in ten, but another choice of orbitals often changes a share by 10 to 60% of itself, and typically moves a centre by 0.1 eV, or by 0.3 for an early metal's d and 0.7 for a metal's p."}, "notes": ["Our DFT code projects the states on free atoms' orbitals, made orthogonal by Löwdin's method, and our own script averages over energy, so counts and shares are approximate.", "A shell's centre is the mean energy of the middle 80% of its filled states, over all its element's atoms, and its marks are the means around their 10% and 90% points. Its count includes its share of the bonds, so a formally empty shell has one too.", "Energies are from the Fermi level, and states are counted down to −12 eV, or −17 for Ti 3d and Ta 5d. A shell may have gaps between its marks, so its centre is a mean and needn't be a level. Weight in a distant band can pull a mark far out, and the centre too.", "Densities of states are of both spins, and are converged to about 5%, except beside narrow peaks and in dips. Those at the Fermi level are averaged over about 0.1 eV, so beside a steep edge they take in its tail.", "The rest of the states lies in shells that aren't named, such as most elements' outer s, or in no orbital, as between the atoms. Most metals' empty p shells aren't projected on, so their neighbours' counts and shares take in part of that weight.", "These states are calculated without spin–orbit coupling, which would split Ta 5d."], "values": {"filled_shells": {"Ti 3d": {"electrons_per_atom": 2.8, "centre_eV": -1.64, "lower_mark_eV": -4.2, "upper_mark_eV": -0.3}, "Ta 5d": {"electrons_per_atom": 4.2, "centre_eV": -1.71, "lower_mark_eV": -3.6, "upper_mark_eV": -0.4}, "Pd 4d": {"electrons_per_atom": 9.2, "centre_eV": -4.0, "lower_mark_eV": -4.9, "upper_mark_eV": -2.5}}, "states_at_the_fermi_level_per_eV_per_atom": 0.81, "mean_states_per_eV_per_atom_in_ranges_from_the_fermi_level": {"−1.5 to 0 eV": 1.01, "−0.3 to 0 eV": 0.84, "0 to 0.3 eV": 0.8, "0 to 1.5 eV": 1.05}, "shares_at_the_fermi_level_percent": {"Ti 3d": 53, "Ta 5d": 25, "Pd 4d": 6, "the rest": 16}, "states_at_the_fermi_level_per_eV_per_atom_of_its_element": {"Ti 3d": 0.87, "Ta 5d": 0.81, "Pd 4d": 0.19}}, "structure": {"cell": {"a": 3.164, "c": 6.554}, "sites": [["Ti", "2g", 0, 0, 0.2541], ["Ta", "1c", 0.5, 0.5, 0], ["Pd", "1d", 0.5, 0.5, 0.5]], "relaxed_in": "r²SCAN", "starting_structure": "a calculated one from the Alexandria database"}, "ground_state": {"method": "r²SCAN", "program": "our DFT code", "energy_above_hull_meV_per_atom": 25, "magnetic_order": "none"}, "notes_on_the_results": {"notes": ["Within 1.5 eV of the Fermi level the density of states, per eV and atom and averaged over about 0.1 eV, is highest (1.73) at +0.75 eV. It stays above half of that from +0.33 to +1.13 eV. Within 1.5 eV of the Fermi level it is lowest (0.71) at +1.25 eV."]}, "run_times": {"this_property": ["Our DFT code, r²SCAN single point with density of states (4 atoms, 726 k-points, 4,410-point k-mesh for the density of states): 19 s on 4 vCPUs (AMD EPYC)."]}}